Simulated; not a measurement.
{"formula": "YBiO4", "space_group": "I4_1/a", "property": "electric field gradients and quadrupole couplings", "method": {"name": "r²SCAN", "program": "dft", "known_error": "In our tests on 74 crystals, 83 quadrupole couplings of various elements lay typically 10% from the measured ones, and within 25% four times in five, though small ones can be far off."}, "notes": ["The gradients are for atoms at rest. Vzz is the tensor's principal value of largest size. A coupling is the size of eQVzz/h, for the isotope's tabulated quadrupole moment Q (Stone, IAEA, INDC(NDS)-0833, 2021, and for Bi arXiv:2503.19488). The gradients are calculated with harder PAW data than usual, which can change the gradients at elements other than Bi by about a tenth.", "Spin–orbit coupling is left out, which can move the gradients at and beside Bi. In our tests it moved some heavy elements' by next to nothing, and Bi's in Bi₂Se₃ by over half.", "The remaining notes are on the crystal's structure and ground state.", "The gap in r²SCAN is typically 20 to 30% too narrow, by our tests."], "caution": "The crystal's structure or ground state is in some doubt; see the notes after the results.", "values": {"sites": {"Y": {"Vzz_1e21_V_per_m2": 0.44, "asymmetry": 0.0}, "Bi": {"Vzz_1e21_V_per_m2": 17.7, "asymmetry": 0.0, "Vzz_axis": "along c", "isotope": "209Bi", "quadrupole_coupling_size_MHz": 181, "highest_NQR_line_MHz": 30.1}, "O": {"Vzz_1e21_V_per_m2": 13.3, "asymmetry": 0.07, "isotope": "17O", "quadrupole_coupling_size_MHz": 8.25, "highest_NQR_line_MHz": 2.47}}}, "structure": {"origin_choice": 2, "cell": {"a": 5.327, "c": 11.164}, "sites": [["Y", "4a", 0, 0.25, 0.125], ["Bi", "4b", 0, 0.25, 0.625], ["O", "16f", 0.1994, 0.0063, 0.2799]], "relaxed_in": "r²SCAN", "starting_structure": "a calculated one from the Alexandria database"}, "ground_state": {"method": "r²SCAN", "program": "dft", "energy_above_hull_meV_per_atom": 8, "magnetic_order": "none"}, "notes_on_the_results": {"notes": ["By Löwdin's projections, Bi's p orbital along the axis of Vzz holds 0.55 electrons, and the two across it 0.56 each on average. These counts move charge from anions to cations, so they compare only between sites with like neighbours, and to about 0.03 electron. In our tests an imbalance of under 0.2 electron followed the gradient poorly.", "The remaining notes are on the crystal's structure and ground state.", "The crystal lies 8 meV per atom above another structure of this formula, one built by analogy with a form of YTaO₄, in space group P2/c."]}, "run_times": {"this_property": ["r²SCAN single point with electric field gradients (12 atoms, 245 k-points, 800 eV cutoff): 26 s on 4 vCPUs (AMD EPYC).", "r²SCAN single point (12 atoms, 245 k-points): 11 s on 4 vCPUs (AMD EPYC).", "Together these used 2.5 vCPU-minutes."]}}